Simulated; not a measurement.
{"formula": "Ca2AuSb", "space_group": "Fm-3m", "property": "point defect", "of": {"defect": "Sb vacancy"}, "method": {"name": "r²SCAN+rVV10 supercell at one k-point, searched from several starting structures in PBEsol, corrected for its size, and set against HSE06's band edges", "program": "VASP 6.6.1, with our DFT code for the band edges and the permittivity, and pydefect 0.10.1 for the correction"}, "notes": ["Charges from +3 to −3 were calculated, in a supercell of 48 atoms whose images lie 10.5 Å apart. There, at one mean-value k-point, away from Γ, VASP relaxed 18 defect structures with PBEsol, and then, with r²SCAN+rVV10, the best at each charge that the defect held. A relaxation stops, often at its first step in the second functional, once it is predicted to gain under 4 meV more in the first or 8 meV in the second, and that gain is counted. One that runs out of steps may have up to 50 meV left. The size correction (after Kumagai and Oba) uses a static permittivity of 47. Across a direct gap of only 0.50 eV that permittivity may be too large, and so the correction too small.", "The remaining notes are on the crystal's structure and ground state.", "The ground state's two gaps alone don't show whether spin–orbit coupling has inverted the bands.", "Without spin–orbit coupling, a narrow gap in r²SCAN+rVV10 of a compound of Sb, Te, Hg or Tl can be too wide as well as too narrow.", "With spin–orbit coupling a gap in r²SCAN+rVV10 is usually too narrow, unless the bands are inverted, so it needn't be nearer the real one than the gap without."], "caution": "Some of these results are doubtful; see the notes after them.", "values": {"host_band_gap_eV": 0.36, "stable_charges": [1, 0], "transition_levels": [{"charges": "+1/0", "above_valence_band_eV": 0.07, "below_conduction_band_eV": 0.29}], "formation_energy_with_fermi_level_at_valence_band_top_eV": {"+3": 2.34, "+2": 1.86, "+1": 1.51, "0": 1.58}, "formation_energy_with_fermi_level_in_mid_gap_eV": 1.58, "growth_for_these_energies": {"favours_the_defect": "most", "chemical_potentials_from_elements_at_0_K_eV": {"Sb": -1.13}, "in_equilibrium_with": ["the phases into which the crystal would decompose, in its place", "solid CaAu₂ from the Materials Project", "solid Ca₅AuSb₃ from our own calculations", "solid Ca₃Au₅ from Alexandria"]}, "opposite_growth": {"chemical_potentials_from_elements_at_0_K_eV": {"Sb": -0.9}, "in_equilibrium_with": ["the phases into which the crystal would decompose, in its place", "solid CaAu₂ from the Materials Project", "solid Ca₅AuSb₃ from our own calculations", "solid CaAuSb from OQMD"], "adds_to_formation_energy_eV": 0.23}, "unpaired_electrons": {"+1": 0, "0": 1}}, "structure": {"cell": {"a": 7.446}, "sites": [["Ca", "8c", 0.25, 0.25, 0.25], ["Au", "4a", 0, 0, 0], ["Sb", "4b", 0.5, 0.5, 0.5]], "relaxed_in": "r²SCAN+rVV10", "starting_structure": "a calculated one from the Open Quantum Materials Database"}, "ground_state": {"method": "r²SCAN+rVV10", "program": "our DFT code", "energy_above_hull_meV_per_atom": 43, "magnetic_order": "none"}, "notes_on_the_results": {"notes": ["Aligned by the mean electrostatic potential, HSE06's valence-band top lies 0.06 eV above r²SCAN+rVV10's, and its conduction-band bottom 0.04 eV below r²SCAN+rVV10's, whose gap is 0.46 eV with the supercell's settings. These values leave out spin–orbit coupling, which narrows the ground state's gap by 0.38 eV. Unless it is said below, a deep level stays put while those edges move, so its depth changes by that edge's shift.", "At a charge of 0 the electron has a wide orbital made of the band's own states, so that electron's energy is counted from the conduction-band bottom, and moves with it from r²SCAN to HSE06.", "At a charge of +1, its 8 nearest Ca (at first 3.22 Å away) move about 0.05 Å inwards, and its 6 nearest Au (at first 3.72 Å away) move by 0.1 to 0.4 Å inwards. At a charge of 0, with one unpaired electron, its 8 nearest Ca (at first 3.22 Å away) move about 0.05 Å inwards, and its 6 nearest Au (at first 3.72 Å away) move by 0.1 to 0.4 Å inwards.", "These energies put the crystal 43 meV per atom above its competing phases of other formulas, so it is taken as level with them, which narrows the chemical potentials' range or fixes them.", "These further numbers aren't settled. A state at a charge of −1 isn't counted, since a carrier is too loosely held for this method to be trusted on its energy. If it is counted, then by r²SCAN+rVV10's own states, at +3, +2, +1, 0, −1, −2 and −3, (0/−1) lies 0.11 eV below the conduction-band bottom. A carrier in a wide orbital is counted from its band edge there, and moves with it from r²SCAN to HSE06. The energy of so spread an electron depends on the cell. At its one k-point, the perfect crystal's lowest empty level lies 0.21 eV above the conduction-band bottom.", "With the Fermi level at the valence-band top, the formation energy is 2.69 eV at a charge of −3. By these runs that charge is never stable, and in a larger cell the defect may not keep it.", "At a charge of +3 and +2, where it isn't stable, the last carriers may be the band's own, which only so small a cell holds near the defect. The level (+1/0) lies so near the valence-band top that the charge +1 may not be stable.", "The remaining notes are on the crystal's structure and ground state.", "Another structure of this formula, one from our own calculations in space group P2_1/m, lies 42 meV per atom below the crystal."], "on_the_method": {"known_error": "This sort of defect wasn't checked systematically, but donors' levels deeper than 0.1 eV were 0.4 eV from measured ones on average, and anion vacancies' 0.6 eV; formation energies were 0.5 eV off for Schottky and Frenkel pairs, nearly all in halides, and a like calculation of neutral oxygen vacancies was 0.8 eV off."}}, "run_times": {"this_property": ["Our DFT code, r²SCAN single point, 2 runs (4 atoms): 5 s (5×5×5 k-mesh) and 6 s (7×7×7 k-mesh) on 4 vCPUs (AMD EPYC).", "Our DFT code, r²SCAN single point with band energies, 4 runs (4 atoms, 6×6×6 k-mesh): from 6 s (bands at 18 k-points) to 7 s (bands at 21 k-points) on 4 vCPUs (AMD EPYC), summing to 26 s.", "Our DFT code, HSE06 single point with band energies (4 atoms, 5×5×5 k-mesh, bands at 3 k-points): 13 s on 16 vCPUs (AMD EPYC).", "Our DFT code, r²SCAN single point with band energies (4 atoms, 6×6×6 k-mesh, bands at 4 k-points): 6 s on 4 vCPUs (Intel Xeon).", "Our DFT code, r²SCAN DFPT Γ-point phonons, permittivity and Born charges with their ground state (4 atoms, 7×7×7 k-mesh, 11×11×11 k-mesh for the density and further k-points of its own for the field's response): 2.2 min on 4 vCPUs (Intel Xeon).", "pydefect, finite-size charge corrections, 23 runs: 2 to 3 s each on 4 vCPUs (AMD EPYC), summing to 61 s.", "Its runs, timed or not, include those on the perfect crystal, and any on an element, but not those behind its hull of competing phases."]}}